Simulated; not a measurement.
{"formula": "La4AlGe3", "space_group": "Pmm2", "property": "electric field gradients and quadrupole couplings", "method": {"name": "r²SCAN", "program": "dft", "known_error": "In our tests on 74 crystals, none a known magnet or with a U, 83 quadrupole couplings lay typically 10% from the measured ones, but small ones can be far off, and in four salts with nearly degenerate d orbitals Fe's Mössbauer splittings were mostly 1.6 to 3 times too large."}, "notes": ["The gradients are for atoms at rest. Vzz is the tensor's principal value of largest size. A coupling is the size of eQVzz/h, for the isotope's tabulated quadrupole moment Q (Stone, IAEA, INDC(NDS)-0833, 2021). A site's number counts its element's sites in the structure's order.", "The gradients are those of the magnetic state, whose order, uneven filling of the orbitals or slight distortion can give a site a gradient or an asymmetry that the structure's symmetry forbids. Where it makes a site's atoms differ, the largest is given. An NQR line leaves out the hyperfine field of that order, which would split it.", "The remaining notes are on the crystal's structure and ground state.", "r²SCAN can give a metal moments that are too large, or that the real one lacks, and can choose the wrong order."], "caution": "Some of these results are doubtful; see the notes after them.", "structure": {"cell": {"a": 4.159, "b": 4.596, "c": 11.567}, "sites": [["La", "1a", 0, 0, 0], ["La", "1b", 0, 0.5, 0.4948], ["La", "1c", 0.5, 0, 0.2798], ["La", "1d", 0.5, 0.5, 0.7831], ["Al", "1a", 0, 0, 0.7042], ["Ge", "1b", 0, 0.5, 0.2128], ["Ge", "1c", 0.5, 0, 0.567], ["Ge", "1d", 0.5, 0.5, 0.0677]], "relaxed_in": "r²SCAN", "starting_structure": "a calculated one from the Alexandria database"}, "values": {"sites": {"La1": {"Vzz_1e21_V_per_m2": -2.16, "asymmetry": 0.03, "isotope": "139La", "quadrupole_coupling_size_MHz": 10.8, "highest_NQR_line_MHz": 2.3}, "La2": {"Vzz_1e21_V_per_m2": -1.98, "asymmetry": 0.82, "isotope": "139La", "quadrupole_coupling_size_MHz": 9.88, "highest_NQR_line_MHz": 1.97}, "La3": {"Vzz_1e21_V_per_m2": -2.57, "asymmetry": 0.42, "isotope": "139La", "quadrupole_coupling_size_MHz": 12.8, "highest_NQR_line_MHz": 2.69}, "La4": {"Vzz_1e21_V_per_m2": -6.17, "asymmetry": 0.3, "isotope": "139La", "quadrupole_coupling_size_MHz": 30.7, "highest_NQR_line_MHz": 6.53}, "Al": {"Vzz_1e21_V_per_m2": 1.57, "asymmetry": 0.66, "Vzz_axis": "along a", "isotope": "27Al", "quadrupole_coupling_size_MHz": 5.57, "highest_NQR_line_MHz": 1.56}, "Ge1": {"Vzz_1e21_V_per_m2": -10.8, "asymmetry": 0.56, "isotope": "73Ge", "quadrupole_coupling_size_MHz": 51.0, "highest_NQR_line_MHz": 8.27}, "Ge2": {"Vzz_1e21_V_per_m2": -3.62, "asymmetry": 0.3, "isotope": "73Ge", "quadrupole_coupling_size_MHz": 17.1, "highest_NQR_line_MHz": 2.84}, "Ge3": {"Vzz_1e21_V_per_m2": -10.9, "asymmetry": 0.54, "isotope": "73Ge", "quadrupole_coupling_size_MHz": 51.7, "highest_NQR_line_MHz": 8.41}}}, "ground_state": {"method": "r²SCAN", "program": "dft", "energy_above_hull_meV_per_atom": 64, "magnetic_order": "ferrimagnetic", "kind_of_order_is_decided_in_this_method": false}, "notes_on_the_results": {"notes": ["By Löwdin's projections, Al's p orbital along the axis of Vzz holds 0.63 electrons, and the two across it 0.81 each on average. These counts move charge from anions to cations, so they compare only between sites with like neighbours, and to about 0.03 electron. In our tests an imbalance of under 0.2 electron followed the gradient poorly.", "At La1, La2, La3, La4, Ge1, Ge2 and Ge3, a coarser mesh of k-points may change the gradient by up to a quarter, or by 0.04 × 10²¹ V/m² where it is small.", "Where the asymmetry is near 1, Vzz's sign and axis say little."]}, "run_times": {"this_property": ["r²SCAN single point with electric field gradients, 2 runs (8 atoms, spin-polarised): 86 s (864 k-points) and 2.5 min (1,800 k-points) on 16 vCPUs.", "r²SCAN single point (8 atoms, 432 k-points, spin-polarised): 38 s on 16 vCPUs (AMD EPYC).", "Together these used 74 vCPU-minutes."]}}